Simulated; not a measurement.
{"formula": "Cs2SO3", "space_group": "P-3m1", "property": "refractive index and optical absorption", "method": {"name": "r²SCAN by independent particles, moved to HSE06's gap, without excitons, local fields, phonons or spin–orbit coupling", "program": "dft", "known_error": "In our tests on 54 crystals with direct gaps over 1.2 eV, it missed the refractive index measured below the gap by 3% on average, while Abbe numbers were about a quarter too high, and absorption near the edge was often only half the measured."}, "notes": ["Coordinates of k are in the reciprocal axes of the conventional cell.", "The remaining notes are on the crystal's structure and ground state.", "The gap in r²SCAN is typically 20 to 30% too narrow, by our tests."], "structure": {"cell": {"a": 6.452, "c": 7.864}, "sites": [["Cs", "1a", 0, 0, 0], ["Cs", "1b", 0, 0, 0.5], ["Cs", "2d", "1/3", "2/3", 0.1794], ["S", "2d", "1/3", "2/3", 0.6926], ["O", "6i", 0.2075, 0.7925, 0.7701]], "relaxed_in": "r²SCAN", "starting_structure": "a calculated one from the Alexandria database"}, "values": {"refractive_index_at_long_wavelengths": 1.64, "electronic_permittivity": 2.7, "refractive_index_at_589_nm": 1.66, "refractive_index_at_589_nm_by_polarisation": {"across c": 1.68, "along c": 1.63}, "birefringence_at_long_wavelengths": 0.043, "birefringence_at_589_nm": 0.044, "abbe_number": 46, "onset_of_direct_absorption_at_1_per_μm_eV": 5.66, "onset_above_band_gap_eV": 0.08, "onset_of_direct_absorption_at_10_per_μm_eV": 5.78, "direct_absorption_at_589_nm_per_μm": 0, "efficiency_of_an_ideal_solar_cell_0.5_μm_thick_by_direct_absorption_percent": 0.0}, "ground_state": {"method": "r²SCAN", "program": "dft", "energy_above_hull_meV_per_atom": 102, "magnetic_order": "none"}, "notes_on_the_results": {"notes": ["Every transition is moved up by 0.89 eV, which makes the least direct gap 5.65 eV, as in HSE06. The band gap in HSE06 is 5.58 eV, and without phonons nothing is absorbed between the two.", "The transition across r²SCAN's least direct gap, at a point near k = (0.31, 0, 0.4), is weak: its Kane energy 2|p|²/m is 0.22 eV, as a mean over polarisations (0.28 across c and 0.09 along c). The first transition at that point whose mean Kane energy is 1 eV or more lies 1.84 eV higher.", "The polarisations' onsets lie close together: their spread, from where one reaches 1 per μm to where all do, is 0.04 eV.", "Up to 13 eV, the mean ε₂, smoothed by 0.1 eV, has 5 peaks, of which the lowest in energy and the most prominent are 1.3 at 6.0 eV, 1.9 at 7.5 eV, 2.0 at 8.1 eV and 2.0 at 12.1 eV.", "The onsets share the error of HSE06's gap. In our tests on crystals other than halides to which it gave 4 to 6 eV, HSE06 missed 14 measured band gaps by 0.4 eV on average, nearly always too narrow, and 28 edges of absorption by as much, either way."]}, "run_times": {"this_property": ["HSE06 single point with band energies (12 atoms, 18 k-points, bands at 5 k-points): 17 s on 16 vCPUs (Intel Xeon).", "r²SCAN single point with independent-particle optics (12 atoms, 72 k-points, 95 bands, k·p interpolation between the k-points): 38 s on 4 vCPUs (Intel Xeon).", "r²SCAN single point with independent-particle optics (12 atoms, 72 k-points, 1 k-point for the optics, 31 empty bands): 11 s on 4 vCPUs (Intel Xeon).", "Together these used 7.8 vCPU-minutes."]}}